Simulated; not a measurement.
{"formula": "La5Ge6", "space_group": "Cmmm", "property": "surface energy and work function", "of": {"face": "(0 1 0)", "terminations": ["La, with Ge at 0.73 Å beneath it as cut", "La, with Ge at 0.57 Å beneath it as cut"]}, "method": {"name": "r²SCAN on a slab", "program": "dft", "known_error": "In our r²SCAN tests on four faces of Fe and Ni, work functions were 0.25 to 1.0 eV too low, and Fe's mean surface energy matched measurement; other magnets' are untested."}, "notes": ["The slab was started in the crystal's magnetic order, and no other was tried at the face.", "The surface stress is rough: in our test on one face of a metal, it went from 0.8 to 1.9 N/m with the mesh and the thickness.", "The slab's two sides differ, so its energy and stress are their means, and any pair of numbers is in the order of the terminations.", "The slab is bare and stoichiometric. A learned potential (PET-OMat) chose its cut and starting positions, from which r²SCAN relaxed it, with its middle held. A reconstruction may have been missed, and no other thickness was tried."], "caution": "The crystal's structure or ground state is in some doubt; see the notes after the results.", "values": {"mean_surface_energy_J_per_m2": 0.7, "work_function_eV": [2.29, 2.36], "mean_tensile_surface_stress_averaged_over_directions_N_per_m": 1.3, "outer_atoms_move_out_from_slab_middle_A": [{"La": -0.07}, {"La": -0.06}]}, "structure": {"cell": {"a": 4.139, "b": 30.222, "c": 4.603}, "sites": [["La", "2a", 0, 0, 0], ["La", "4i", 0, 0.3874, 0], ["La", "4j", 0, 0.1974, 0.5], ["Ge", "4i", 0, 0.2784, 0], ["Ge", "4j", 0, 0.0938, 0.5], ["Ge", "4j", 0, 0.4587, 0.5]], "relaxed_in": "r²SCAN", "starting_structure": "a calculated one from the Alexandria database", "slab": {"atoms": 11, "thickness_A": 15.1, "surface_cell": {"a": 4.14, "b": 4.6, "gamma": 90.0}}}, "ground_state": {"method": "r²SCAN", "program": "dft", "energy_above_hull_meV_per_atom": 33, "magnetic_order": "ferromagnetic", "kind_of_order_is_decided_in_this_method": false}, "notes_on_the_results": {"notes": ["The cut breaks 21.0 La–La (4.02 Å) and 10.5 La–Ge (3.13 to 3.29 Å) bonds per nm², for the two new faces together.", "The remaining notes are on the crystal's structure and ground state.", "The magnetic order is undecided, since the lowest states are too close to rank with confidence. DFT often gives a metal weak moments that the real one lacks, so this one's may not be real."]}, "run_times": {"this_property": ["The learned potential PET-OMat, first guess at the structure, which DFT may not use (11 atoms): 8 s on 4 vCPUs (Intel Xeon).", "The learned potential PET-OMat, screening and relaxations of candidate slabs, 3 runs (at most 96 atoms): from 62 s (1 face) to 3.7 min (15 faces) on 16 vCPUs, summing to 5.9 min.", "r²SCAN relaxation in a fixed cell (11 atoms, 72 k-points, spin-polarised, cell with vacuum, 5 steps): 60 s on 16 vCPUs (AMD EPYC).", "r²SCAN single point (11 atoms, 168 k-points, spin-polarised, cell with vacuum): 4.1 min on 4 vCPUs (Intel Xeon 6975P-C).", "r²SCAN single point (11 atoms, 840 k-points, spin-polarised): 60 s on 16 vCPUs (AMD EPYC).", "r²SCAN relaxation in a fixed cell, 3 runs (33 atoms, spin-polarised, cell with vacuum): from 5.1 min (24 k-points, 6 steps) to 7.1 min (27 k-points, 5 steps) on 16 vCPUs (Intel Xeon), summing to 18 min.", "r²SCAN single point, 5 runs (spin-polarised): from 59 s (11 atoms, 768 k-points) to 9.6 min (33 atoms, 56 k-points, cell with vacuum) on 16 vCPUs, summing to 23 min.", "Together these used 13 vCPU-hours.", "These runs were for 4 cuts of its faces together."]}}